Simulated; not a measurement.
{"formula": "RhCu6Zn", "space_group": "P-6m2", "property": "orbital make-up of the electronic states", "method": {"name": "r²SCAN, with Löwdin's projections of the states", "program": "our DFT code", "known_error": "In our tests on 61 crystals, our DFT code and VASP agreed within 0.05 eV on a centre and 1 point on a share nine times in ten, but another choice of orbitals often changes a share by 10 to 60% of itself, and typically moves a centre by 0.1 eV, or by 0.3 for an early metal's d and 0.7 for a metal's p."}, "notes": ["Our DFT code projects the states on free atoms' orbitals, made orthogonal by Löwdin's method, and our own script averages over energy, so counts and shares are approximate.", "A shell's centre is the mean energy of the middle 80% of its filled states, over all its element's atoms, and its marks are the means around their 10% and 90% points. Its count includes its share of the bonds, so a formally empty shell has one too.", "In our tests against measurement (in arXiv:1505.05245 and arXiv:2007.11150), r²SCAN put the d states of Zn and Cd 1.6 to 3.2 eV too high.", "Energies are from the Fermi level, and states are counted down to −12 eV, or −17 for Zn 3d. A shell may have gaps between its marks, so its centre is a mean and needn't be a level. Weight in a distant band can pull a mark far out, and the centre too.", "Densities of states are of both spins, and are converged to about 5%, except beside narrow peaks and in dips. Those at the Fermi level are averaged over about 0.1 eV, so beside a steep edge they take in its tail."], "caution": "Some of these results are doubtful; see the notes after them.", "values": {"filled_shells": {"Rh 4d": {"electrons_per_atom": 8.7, "centre_eV": -2.24, "lower_mark_eV": -4.8, "upper_mark_eV": -0.5}, "Cu 3d": {"electrons_per_atom": 9.8, "centre_eV": -2.92, "lower_mark_eV": -4.4, "upper_mark_eV": -1.6}, "Zn 3d": {"electrons_per_atom": 10.0, "centre_eV": -7.64, "lower_mark_eV": -7.7, "upper_mark_eV": -7.1}}, "states_at_the_fermi_level_per_eV_per_atom": 0.42, "mean_states_per_eV_per_atom_in_ranges_from_the_fermi_level": {"−1.5 to 0 eV": 0.83, "−0.3 to 0 eV": 0.55, "0 to 0.3 eV": 0.33, "0 to 1.5 eV": 0.29}, "shares_at_the_fermi_level_percent": {"Rh 4d": 29, "Cu 3d": 25, "the rest": 46}, "states_at_the_fermi_level_per_eV_per_atom_of_its_element": {"Rh 4d": 0.96, "Cu 3d": 0.14, "Zn 3d": 0.005}}, "structure": {"cell": {"a": 5.152, "c": 4.191}, "sites": [["Rh", "1a", 0, 0, 0], ["Cu", "3j", 0.502, 0.498, 0], ["Cu", "3k", 0.8319, 0.1681, 0.5], ["Zn", "1d", "1/3", "2/3", 0.5]], "relaxed_in": "r²SCAN", "starting_structure": "a calculated one from the Alexandria database"}, "ground_state": {"method": "r²SCAN", "program": "our DFT code", "energy_above_hull_meV_per_atom": 87, "magnetic_order": "none"}, "notes_on_the_results": {"notes": ["Within 1.5 eV of the Fermi level the density of states, per eV and atom and averaged over about 0.1 eV, is highest (1.15) at −1.15 eV. Within 1.5 eV of the Fermi level it is lowest (0.24) at the upper end of that range.", "The rest of the states lies in shells that aren't named, such as most elements' outer s, or in no orbital, as between the atoms. At the Fermi level it is so large that the named shells are a poor description. Most metals' empty p shells aren't projected on, so their neighbours' counts and shares take in part of that weight."]}, "run_times": {"this_property": ["Our DFT code, r²SCAN single point with density of states (8 atoms, 576 k-points, 3,600-point k-mesh for the density of states): 87 s on 4 vCPUs (Intel Xeon)."]}}